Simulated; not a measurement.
{"formula": "Ti6MnRu5", "space_group": "Immm", "property": "magnetic ground state among collinear orders", "method": {"name": "r²SCAN", "program": "dft", "known_error": "On metals of V to Ni other than oxides and halides in our tests, it told rightly whether a magnet has a net moment or is an antiferromagnet in 82 of 96, made strong magnets' net moments 14% too large on average, and gave moments to 13 of 22 that have no magnetic order. Its competing phases and elements may have used any of our builds. Put on one zero, their energies agreed within 0.13 meV per atom in nine of ten, but about one magnetic run in fifty ended in another state."}, "structure": {"cell": {"a": 4.315, "b": 6.1, "c": 12.936}, "sites": [["Ti", "4g", 0, 0.2445, 0], ["Ti", "8l", 0, 0.253, 0.3359], ["Mn", "2b", 0, 0.5, 0.5], ["Ru", "2c", 0.5, 0.5, 0], ["Ru", "4i", 0, 0, 0.1665], ["Ru", "4j", 0.5, 0, 0.3332]], "relaxed_in": "r²SCAN", "starting_structure": "a calculated one from the Alexandria database"}, "values": {"magnetic_order": "none", "kind_of_order_is_decided_in_this_method": true, "net_moment_μB_per_formula_unit": 0.0}, "ground_state": {"method": "r²SCAN", "program": "dft", "energy_above_hull_meV_per_atom": 0}, "notes_on_the_results": {"notes": ["No lower state came from starting with parallel or opposed spins."]}}